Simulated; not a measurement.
{"formula": "LaPdAgGe2", "space_group": "I-4m2", "property": "relaxed structure and formation energy", "method": {"name": "r²SCAN", "program": "dft", "known_error": "On alloys and other crystals with few anions or none in our tests, it missed measured formation enthalpies by 0.05 eV per atom and volumes by 1.5% on average. Its competing phases and elements may have used any of our builds. Put on one zero, their energies agreed within 0.13 meV per atom in nine of ten, but about one magnetic run in fifty ended in another state."}, "notes": ["A learned potential took the relaxation's first steps, and DFT finished it. No distortion of lower symmetry was looked for, except any that an order of spins or orbitals brings, so the crystal may be unstable against one.", "The hull is built from a list of measured and predicted phases of these elements, in the same method. Most of those were relaxed by a learned potential and then loosely by DFT, which in a few left the potential's cell as it was.", "In our tests the cohesive energies of 22 transition metals missed by 0.4 eV per atom on average, and a compound carries its elements' errors in proportion.", "The states at the Fermi level are averaged over about 0.1 eV.", "The formation energy is relative to double hcp La, fcc Pd (ferromagnetic in r²SCAN, unlike the real metal; the moments lower that metal by about 10 meV per Pd atom), fcc Ag and diamond Ge.", "Our list of phases has no other structure of this formula, so none was compared."], "values": {"formation_energy_eV_per_atom": -0.689, "energy_above_hull_meV_per_atom": 19, "cohesive_energy_eV_per_atom": 4.42, "band_gap_eV": 0.0, "states_at_fermi_level_per_eV_per_atom": 0.36, "unenhanced_sommerfeld_coefficient_mJ_per_K2_per_mol_of_atoms": 0.86, "density_g_per_cm3": 8.23, "volume_Å3_per_atom": 20.12, "magnetic_order": "none", "dimensions_of_bonding": 3, "is_polar": false, "nearest_neighbours_Å": {"Ge–Ge": 2.47, "Ag–Ge": 2.59, "Pd–Ge": 2.59, "La–Ge": 3.33}, "neighbours": {"La": "8 Ge at 3.33 Å, 4 Pd at 3.42 Å and 4 Ag at 3.42 Å", "Pd": "4 Ge at 2.59 Å, 4 Ag at 3.09 Å and 4 La at 3.42 Å", "Ag": "4 Ge at 2.59 Å, 4 Pd at 3.09 Å and 4 La at 3.42 Å", "Ge": "1 Ge at 2.47 Å, 2 Pd at 2.59 Å, 2 Ag at 2.59 Å and 4 La at 3.33 Å"}, "lowest_mixture_of_other_formulas": [{"formula": "LaPdGe2", "space_group": "Cmcm", "share_of_atoms": 0.8, "formation_energy_eV_per_atom": -0.885, "structure_is_by_analogy": true}, {"formula": "Ag", "share_of_atoms": 0.2}], "energy_above_that_mixture_meV_per_atom": 19}, "structure": {"cell": {"a": 4.369, "c": 10.538}, "sites": [["La", "2a", 0, 0, 0], ["Pd", "2c", 0, 0.5, 0.25], ["Ag", "2d", 0, 0.5, 0.75], ["Ge", "4e", 0, 0, 0.3826]], "relaxed_in": "r²SCAN", "before_relaxation": {"source": "a calculated one from the Alexandria database", "space_group": "I-4m2", "cell": {"a": 4.388, "c": 10.617}, "sites": [["La", "2a", 0, 0, 0], ["Pd", "2c", 0, 0.5, 0.25], ["Ag", "2d", 0, 0.5, 0.75], ["Ge", "4e", 0, 0, 0.3829]]}}, "notes_on_the_results": {"notes": ["No lower state came from starting with parallel or opposed spins."]}, "run_times": {"relaxation_and_ground_state": ["The learned potential PET-MAD, first guess at the structure, which DFT may not use (5 atoms): 15 s on 4 vCPUs (AMD EPYC).", "r²SCAN single point, 11 runs: from 7 s (5 atoms, 432 k-points, light settings) to 34 s (10 atoms, 216 k-points, spin-polarised, light settings) on 4 vCPUs (AMD EPYC), summing to 2.4 min.", "r²SCAN single point (10 atoms, 256 k-points, spin-polarised, light settings): 15 s on 16 vCPUs (AMD EPYC).", "r²SCAN relaxation, 2 runs (5 atoms): 16 s (400 k-points, 5 steps) and 22 s (864 k-points, 4 steps) on 4 vCPUs (AMD EPYC).", "r²SCAN single point with band energies (5 atoms, 512 k-points, bands at 199 k-points): 22 s on 4 vCPUs (AMD EPYC).", "Together these used 19 vCPU-minutes."]}}